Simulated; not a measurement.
{"formula": "NaV2O5", "space_group": "Pmmn", "property": "the electronic and static permittivities, Born charges and optical vibrations at Γ", "method": {"name": "the dielectric response, starting from the crystal as relaxed in revPBE+D3", "program": "our DFT code", "run_in": "revPBE+D3", "as_run": ["Our DFT code calculated the response to a field and the vibrations at Γ by perturbation theory in revPBE+D3, for the relaxed crystal, in its magnetic order and averaged over that order's domains."], "by_quantity": ["birefringence: revPBE+D3, of the electrons alone, at long wavelengths; in size", "refractive index: revPBE+D3, of the electrons alone, at long wavelengths"], "in_general": "Perturbation theory gives the electronic permittivity and, except in most magnets, the Born charges. Where it can't take the ground state's functional, another stands in. Harmonic vibrations give the ions' part. Against measurements, r²SCAN's electronic permittivity was typically 5% off (HSE06's 2%), at worst 31% high or 66% low, and the top frequency 3%. Across 120 crystals, r²SCAN's static permittivity was typically 4% off below 20, and 21% above. Our DFT code gives the electrons' response and force constants. A repeat uses VASP. Our own scripts take slopes where runs give only forces or Berry phases, impose symmetry and sum rules, find the modes, and apply Gonze and Lee's formulas.", "caveats": ["In our tests r²SCAN's ε∞ was 7% above measurement in GaAs, but 29% in Cu₂O, whose band edge has d states."]}, "notes": ["Our DFT code calculated the response to a field and the vibrations at Γ by perturbation theory in revPBE+D3, for the relaxed crystal, in its magnetic order and averaged over that order's domains."], "caution": "Some of these results are doubtful; see the notes after them.", "values": {"electronic_permittivity": 7.39, "static_permittivity": 11.9, "refractive_index": 2.719, "birefringence": 1.341, "lowest_optical_vibration_at_Γ_in_cm⁻¹": 95, "highest_vibration_at_Γ_without_the_longitudinal_shift_in_cm⁻¹": 981, "highest_vibration_at_Γ_with_the_longitudinal_shift_in_cm⁻¹": 1034}, "structure": {"origin_choice": 2, "cell": {"a": 3.611, "b": 11.27, "c": 4.735}, "sites": [["Na", "2a", 0.25, 0.25, 0.1389], ["V", "4e", 0.25, 0.5975, 0.3838], ["O", "2b", 0.25, 0.75, 0.5066], ["O", "4e", 0.25, 0.0732, 0.4929], ["O", "4e", 0.25, 0.6123, 0.0434]], "relaxed_in": "revPBE+D3", "starting_structure": "a measured one from the Crystallography Open Database"}, "notes_on_the_results": {"notes": ["Electronic permittivity ε∞, with the ions held: 7.86 along a, 10.63 along b and 3.69 along c, with a mean of 7.39. Well below the gap and above the vibrations, the mean gives a refractive index of 2.719, and the birefringence is 1.341. In revPBE+D3, whose gaps are usually too narrow, the least direct gap is only 0.83 eV, so the index and the figures that follow from it may be too large. In our tests r²SCAN's ε∞ was 7% above measurement in GaAs, but 29% in Cu₂O, whose band edge has d states.", "Born charges in e, as means over directions: Na +1.08 (principal values +0.77, +1.09 and +1.38), V +3.46 (principal values +2.36, +3.63 and +4.38), O1 −0.44 (principal values −1.03, −0.86 and +0.57), O2 −2.59 (principal values −3.84, −3.37 and −0.55), O3 −1.19 (principal values −2.41, −0.66 and −0.51).", "Static permittivity, with the ions free and the cell held: 13.3 along a, 15.7 along b and 6.52 along c, with a mean of 11.9. Of the 4.47 that the ions add to the mean, 1.39 comes from the vibration at 558 cm⁻¹ (kinetic energy 77% O and 23% V) and 1.21 from that at 485 cm⁻¹ (69% O and 31% V). The lowest vibration that adds 0.1 or more is at 152 cm⁻¹ (87% Na), and adds 0.30. The polar vibrations' mean frequency, weighted by what each adds and taken over inverse squares, is 289 cm⁻¹.", "Optical vibrations at Γ, without the longitudinal shift, run from 95 to 981 cm⁻¹, and number 45. The lowest one's kinetic energy is 51% V and 49% O, and the highest one's 75% O and 25% V. With the field that a long polar wave brings, the highest frequency in any direction is 1034 cm⁻¹."], "on_the_method": {"caveats": ["In revPBE+D3, whose gaps are usually too narrow, the least direct gap is only 0.83 eV, so the index and the figures that follow from it may be too large."]}}, "run_times": {"this_calculation": ["Our DFT code, revPBE+D3 DFPT Γ-point phonons, permittivity and Born charges with their ground state (32 atoms, 72 k-points, 480-point k-mesh for the field's response in a reduced basis, spin-polarised): 46 min on 32 vCPUs (Intel Xeon)."]}}